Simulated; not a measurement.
{"formula": "TbTiSi", "space_group": "P4/nmm", "property": "phonon-limited electrical resistivity", "method": {"name": "An attempt at harmonic phonons and their coupling to each spin's electrons by linear response in PBEsol, without spin–orbit coupling", "program": "our DFT code", "known_error": "It leaves out magnons and disorder of the spins, and in our tests it gave 0.24 to 0.79 times the measured resistivities of seven magnets that are ordered at 300 K, and Fe's current a polarisation of 21%, against 77% measured in a film (arXiv:2412.20531), but no crystal in those tests has 4f moments."}, "notes": ["It's in PBEsol since we don't run r²SCAN's linear response on magnets.", "The remaining notes are on the crystal's structure and ground state.", "Tb is calculated as trivalent, with its 4f electrons held in the core, so their moment and levels are left out. Its PAW file is pslibrary's, regenerated with an added f projector that was set by agreement with VASP.", "r²SCAN can give a metal moments that are too large, or that the real one lacks, and can choose the wrong order."], "values": {"resistivity_300K_microohm_cm": null}, "structure": {"origin_choice": 2, "cell": {"a": 4.021, "c": 7.707}, "sites": [["Tb", "2c", 0.25, 0.25, 0.3487], ["Ti", "2a", 0.75, 0.25, 0], ["Si", "2c", 0.25, 0.25, 0.7658]], "relaxed_in": "r²SCAN", "starting_structure": "a measured one from the Crystallography Open Database"}, "measured": ["The measured Néel temperature of its Tb atoms is 286 K (quoted by Gupta and Suresh, arXiv:1408.3238, 2014). The calculation holds the 4f electrons of Tb in the core, and so leaves out their moments."], "ground_state": {"method": "r²SCAN", "program": "our DFT code", "energy_above_hull_meV_per_atom": 0, "magnetic_order_without_4f_moments": "ferrimagnetic"}, "notes_on_the_results": {"notes": ["No value is given. PBEsol loses its moments, so the response would be of another state than the ground state's. Either state may be the real one."]}, "run_times": {"this_property": ["Our DFT code, PBEsol single point, 2 runs (24 atoms): 39 s (196 k-points) and 56 s (32 k-points, spin-polarised) on 4 vCPUs (AMD EPYC).", "Our DFT code, PBEsol single point, 2 runs (24 atoms, 196 k-points, spin-polarised): 2.8 to 14 min each on 16 vCPUs (AMD EPYC).", "Our DFT code, PBEsol relaxation (24 atoms, 98 k-points, spin-polarised, 9 steps): 6.9 min on 16 vCPUs (AMD EPYC).", "Together these used 6.3 vCPU-hours."]}}